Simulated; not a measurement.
{"step": "CF3C(O)2CC(CF3)O* → CC(CF3)O* + CF3C(O)O*", "face": "Rh(211)", "about": "Part of a network of reactions for the thermal atomic layer deposition of Rh on itself. The slab was cut from the crystal at rev-vdW-DF2's lattice (a = 3.811 Å), and is 8.4 Å thick, with its lowest 50% of atoms held. It has (111) terraces three atoms wide, between (100) steps. In rev-vdW-DF2's tests of this slab with Cl, CO and an adatom, a finer k-mesh than the energies' moved an energy of adsorption by up to 0.02 eV (1.3%), a wider cell (where the site was the same) by 0.006 eV (0.4%), and more held layers by 0.03 eV (1.7%), where the percentages are of those energies' mean size. The clean slab has no moment in rev-vdW-DF2, but r²SCAN+rVV10 has a magnetic state that is 2 meV an atom lower, which isn't used.", "method": "Plane-wave PAW DFT in our DFT code. rev-vdW-DF2 made the structures and vibrations, from starts that learned potentials proposed, and r²SCAN+rVV10, optB88-vdW and RPBE are single points on those structures. optB88-vdW is close kin to rev-vdW-DF2, so their agreement shows little, and RPBE has no dispersion, so it binds large fragments too weakly. A star marks what is adsorbed. Each fragment is alone in its cell on a clean face, where a film that grows is crowded and rough. Energies are electronic, with no zero-point energy unless they say so. The slab is Rh120, with its lowest 60 atoms held, in a cell of 1.78 nm² by 27.5 Å, with a dipole correction. Its k-mesh is 2×2 shifted for structures and 2×2 shifted for energies, which are extrapolated from a Gaussian smearing of 0.2 eV. Each energy had a search for lower electronic states. rev-vdW-DF2's also tested for a magnet, and the other methods have spin only where it found one. Wavenumbers are with the slab held still, so by the reduced mass the stretch of a bond to one of its atoms is too low, by up to about half where that atom is much the lighter. Reactants and products are each at their lowest found, and apart, from runs that aren't among those timed here. Atoms count as bonded within 1.22 times the sum of their covalent radii plus 0.1 Å, and hollows of different stacking aren't told apart.", "search": "The learned potential PET-MAD began 18 scans and 40 guesses with the bonds half made, and refined the lowest, which it also tried at 24 other places. Another learned potential climbed from 32 copies of the lowest tops. DFT tried 4 of the lowest paths, and a lower one may exist. Moves between sites and conformers are taken to be faster than the step. One calculator jumped between all these structures, which is the likely cause of any warning on its trajectory's energy.", "known_errors": ["Against 15 barriers of small molecules on Ru, Rh, Ir and NiAl, derived from measurements (three are those of functionals that match molecular beams, one of them RPBE), the mean absolute error was 0.41 eV (46% of the mean size) in rev-vdW-DF2, 0.50 (55%) in r²SCAN+rVV10, 0.35 (39%) in optB88-vdW and 0.16 (18%) in RPBE. On average rev-vdW-DF2 put the 7 from the gas 0.56 eV (77%) too low, the 5 splittings on the surface 0.29 eV (31%) too low and the 3 recombinations 0.28 eV (22%) too high. In rev-vdW-DF2, 29 differences between them of over 0.2 eV (0.87 on average) were 58% off, and 86% had the right sign. So rev-vdW-DF2 missed our pass mark (0.2 eV and 25%, with differences under 50% off and 85% right in sign). RPBE met it. Trends between faces are barely tested. No measured case had a halogen, a precursor or a large ligand, or was on Mo or a silicide.", "A random 162 steps were searched again on PET-MAD alone, about three times as hard and from another seed. In rev-vdW-DF2 its top was over 0.1 eV lower (about 14% of a typical barrier) in 24, and that much higher in 11. Only 10 of the lower ones were converged saddles that lead to the products, and those were at most 0.5 eV lower.", "As a test of the program alone, VASP made r²SCAN+rVV10 single points on the same structures for 1099 steps of smaller fragments without spin. Its barriers differed from our DFT code's by a mean 0.004 eV (0.6% of their mean size), and by at most 0.03."], "outcome": "The top is a saddle that was converged on DFT's forces, with a negative curvature along its mode. DFT relaxations from its two sides gave the structures before and after it. Those could stop at 0.05 eV/Å, so either may be a shelf and no true minimum.", "top_above_the_reactants_eV": {"rev-vdW-DF2": 0.31, "r²SCAN+rVV10": 0.32, "optB88-vdW": 0.29, "RPBE": 0.24, "range": "0.08 eV, 28% of their mean size (0.03 eV without RPBE)"}, "reaction_energy_eV": {"rev-vdW-DF2": -1.81, "r²SCAN+rVV10": -1.77, "optB88-vdW": -1.73, "RPBE": -2.61, "range": "0.88 eV, 44% of their mean size (0.08 eV without RPBE)", "signs": "agree"}, "rates": {"about": "By transition-state theory, at kT/h over the highest in free energy of the top and the two sides, with no tunnelling, diffusion or count of equivalent paths. Where two fragments meet, a constant is per site, and is to be multiplied by both coverages. The adsorbate's atoms vibrate harmonically on a rigid slab, with imaginary modes and those under 50 cm⁻¹ raised to that, which understates the entropy of what is loosely bound.", "°C": [200, 300, 400], "forward": {"rev-vdW-DF2_zero_point_change_to_the_top_eV": -0.04, "rev-vdW-DF2_prefactor_over_the_top_at_300_°C_per_s": "1.6e+13", "log10_rate_constant_per_s": {"rev-vdW-DF2": [10.3, 10.8, 11.2], "r²SCAN+rVV10": [10.1, 10.7, 11.1], "optB88-vdW": [10.5, 11.0, 11.4], "RPBE": [11.0, 11.4, 11.8], "range": [0.9, 0.7, 0.7], "range_without_RPBE": [0.4, 0.3, 0.3]}}, "backward": {"rev-vdW-DF2_zero_point_change_to_the_top_eV": -0.02, "rev-vdW-DF2_prefactor_over_the_top_at_300_°C_per_s": "3.8e+11", "log10_rate_constant_per_s": {"rev-vdW-DF2": [-10.7, -6.8, -4.1], "r²SCAN+rVV10": [-10.4, -6.6, -3.9], "optB88-vdW": [-9.7, -5.9, -3.3], "RPBE": [-18.6, -13.3, -9.6], "range": [8.9, 7.4, 6.3], "range_without_RPBE": [1.0, 0.9, 0.8]}}}, "in_rev-vdW-DF2": {"apart": {"CF3C(O)2CC(CF3)O*": "O to 1 Rh (×2); C to 2 Rh; O to 2 Rh", "CC(CF3)O*": "C to 3 Rh; C to 1 Rh; O to 2 Rh", "CF3C(O)O*": "O to 1 Rh (×2)"}, "along_the_path": {"before": {"eV_against_the_top_on_the_structures_mesh": -0.3, "parting_C3–C4_Å": 1.58, "bonded": "O to 1 Rh (×2); C to 2 Rh; O to 2 Rh"}, "top": {"eV_against_the_top_on_the_structures_mesh": 0.0, "parting_C3–C4_Å": 2.05, "bonded": "O to 1 Rh (×2); C to 2 Rh; O to 2 Rh"}, "after": {"eV_against_the_top_on_the_structures_mesh": -1.36, "parting_C3–C4_Å": 4.03, "bonded": "O to 1 Rh (×2); C to 4 Rh; O to 2 Rh"}}, "at_the_top": {"bonds_to_the_slab_Å": {"O1–Rh(s)": [2.1], "C3–Rh(s)": [1.99, 2.03], "O5–Rh(s)": [2.11, 2.12], "O6–Rh(s)": [2.07]}, "own_bonds_Å": {"O1–C2": 1.27, "C2–C3": 1.42, "C4–O5": 1.34, "C4–O6": 1.29, "C4–C7": 1.55, "C7–F8": 1.35, "C7–F9": 1.35, "C7–F10": 1.34, "C2–C11": 1.54, "C11–F12": 1.34, "C11–F13": 1.38, "C11–F14": 1.34}, "bader_charge_e": -1.43, "bader_charges_e": {"O1": -1.02, "C2": 0.78, "C3": -0.28, "C4": 1.36, "O5": -1.02, "O6": -1.04, "C7": 1.78, "F8": -0.61, "F9": -0.63, "F10": -0.63, "C11": 1.75, "F12": -0.61, "F13": -0.62, "F14": -0.63}, "work_function_eV": {"clean": 5.14, "with_it": 5.49}, "d_band_centre_of_the_bonded_atoms_when_clean_eV": -1.78, "largest_move_of_a_slab_atom_Å": 0.12, "wavenumbers_cm-1": "402i 45 55 65 72 85 101 115 160 174 179 213 231 254 283 323 337 363 456 462 481 484 509 517 592 601 616 672 693 698 793 813 991 1037 1091 1117 1136 1149 1191 1262 1279 1370", "structure_Å": "O1 0.00 0.00 1.32; C2 -1.25 0.15 1.52; C3 -2.09 0.99 0.72; C4 -1.74 2.87 1.44; O5 -2.55 3.65 0.69; O6 -0.46 2.97 1.29; C7 -2.19 2.92 2.92; F8 -2.03 4.18 3.39; F9 -3.50 2.60 3.06; F10 -1.46 2.10 3.69; C11 -1.78 -0.64 2.73; F12 -0.93 -0.61 3.77; F13 -1.92 -1.96 2.37; F14 -2.99 -0.22 3.15; Rh(s) 0.74 0.27 -0.63; Rh(s) -1.68 1.18 -1.26; Rh(s) -3.93 0.71 0.02; Rh(s) -2.19 3.85 -1.38; Rh(s) -4.54 3.36 0.04; Rh(s) 0.24 2.97 -0.65"}}, "notes": ["Whatever has over nine atoms other than H is in a wider cell than the rest. Each energy is taken against its own cell's clean slab."], "run_times": ["a search for a fragment's poses with the learned potential PET-MAD (134 atoms): 1,325 s on 16 vCPUs (AMD EPYC).", "a search for a step's saddles with the learned potential PET-MAD (134 atoms): 1,609 s on 16 vCPUs (Intel Xeon).", "rev-vdW-DF2 search for a saddle and its ends in our DFT code, with the learned potential PET-MAD choosing the steps, 2 runs (134 atoms): 3,159 to 9,424 s each on 16 vCPUs (Intel Xeon).", "rev-vdW-DF2 relaxation of a slab in our DFT code (120 atoms): 124 s on 16 vCPUs (AMD EPYC).", "rev-vdW-DF2 single point on a slab in our DFT code, with a search for lower electronic states, 3 runs (120 to 134 atoms): 92 to 751 s each on 16 vCPUs (AMD EPYC, Intel Xeon).", "r²SCAN+rVV10 single point on a slab in our DFT code, with a search for lower electronic states, 2 runs (120 to 134 atoms): 231 to 689 s each on 16 vCPUs (AMD EPYC, Intel Xeon).", "optB88-vdW single point on a slab in our DFT code, with a search for lower electronic states, 2 runs (120 to 134 atoms): 141 to 150 s each on 16 vCPUs (AMD EPYC).", "RPBE single point on a slab in our DFT code, with a search for lower electronic states, 2 runs (120 to 134 atoms): 76 to 93 s each on 16 vCPUs (AMD EPYC).", "searches for saddles and their ends with a learned potential, and not DFT (134 atoms): 40 s on one shared H100.", "rev-vdW-DF2 force constants of an adsorbate by finite differences in our DFT code, 3 runs (134 atoms): 1,369 to 1,819 s each on 16 vCPUs (AMD EPYC)."]}